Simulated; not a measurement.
{"formula": "VNi2Rh5", "space_group": "Fmm2", "property": "band gap", "method": {"name": "HSE06, without phonons or spin–orbit coupling", "program": "dft", "known_error": "In our tests HSE06 closed several narrow gaps, of up to 0.3 eV, and an optical one of 0.75 eV. A zero can also be false where the real crystal has a lower symmetry."}, "notes": ["The remaining notes are on the crystal's structure and ground state.", "r²SCAN can give a metal moments that are too large, or that the real one lacks, and can choose the wrong order."], "structure": {"cell": {"a": 5.376, "b": 8.473, "c": 9.154}, "sites": [["V", "4a", 0, 0, 0], ["Ni", "8c", 0, 0.2502, 0.1632], ["Rh", "4a", 0, 0, 0.496], ["Rh", "8b", 0.25, 0.25, 0.4145], ["Rh", "8d", 0.2492, 0, 0.2382]], "relaxed_in": "r²SCAN", "starting_structure": "a calculated one from the Alexandria database"}, "values": {"band_gap_eV": 0.0}, "ground_state": {"method": "r²SCAN", "program": "dft", "energy_above_hull_meV_per_atom": 80, "band_gap_eV": 0.0, "magnetic_order": "ferrimagnetic"}, "notes_on_the_results": {"notes": ["Neither spin has a gap at the Fermi level in HSE06."]}, "run_times": {"this_property": ["HSE06 single point with band energies (8 atoms, 189 k-points, bands at 13 k-points, spin-polarised): 3.5 min on 16 vCPUs (Intel Xeon).", "HSE06 single point (8 atoms, 189 k-points, spin-polarised): 68 s on 16 vCPUs (AMD EPYC).", "Together these used 75 vCPU-minutes."]}}